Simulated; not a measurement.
{"material": "Nb₃Pb on 4H-SiC(000-1)", "family": "contacts to silicon carbide", "design": {"semiconductor": "4H-SiC", "face": "(000-1)", "contact": "Nb3Pb"}, "name": "Nb₃Pb on 4H-SiC(000-1)", "semiconductor": "4H-SiC", "semiconductor_face": "(000-1)", "contact": "Nb3Pb", "contact_structure": "relaxed from COD 1523834", "contact_space_group": "Pm-3n", "spin": "none, so any magnetic order is left out", "terminating_element": null, "segregated_element": null, "method": "Periodic cells of alternating semiconductor and contact, each with two interfaces and its own orientation of the contact, which takes the strain. The learned potential PET-MAD chose each cell's endings and arrangement. Our DFT code then relaxed all but the semiconductor's middle in r²SCAN (PAW, 480 eV). A barrier joins r²SCAN's Fermi level to the bulk's HSE06 band edges through the electrostatic potential in that middle, with spin–orbit coupling in the valence edge. It is the named face's, and the interface energy is the mean of that face's and the opposite one's. The interface energy is against the bulk semiconductor and the strained contact, whose strain energy is the learned potential's, at the chemical potentials given, which are in the middle of any range that is left free, and against the pure element for any added atoms. That with no reservoir has each cell at the potentials that favour it least, of those that the two crystals allow. A relaxation has settled once its forces are under 0.12 eV/Å and the next step promises under 0.03 eV, or once they are under 0.35 eV/Å and two steps have gained under 0.03 eV.", "check_against_measurements": {"summary": "This method failed its comparison with measurements on such contacts. Against 8 published barriers of cleanly laid or reacted contacts on bare 6H-SiC, it was 0.39 eV off (root mean square), and 0.18 eV too high on average. Seven more, on oxygen-covered 3C-SiC, were 0.71 eV too low. Over all 15, the difference between two contacts was 0.51 eV off, which is worse than the 0.41 eV of predicting none, and had the right sign in only 12 of 23 pairs that differ by 0.2 eV or more. Most compounds, and interface energies, are unchecked. The calculated gaps are 0.11 to 0.14 eV under the measured ones in Hara's thesis (Kyoto University). So these values are this method's, and aren't known to be a real contact's.", "properties": {}}, "notes": ["on this polar face the barrier is rough, as the potential's slope in the semiconductor's middle is followed in a straight line to the face", "every interface is clean and at 0 K; the search lets the outer 3 to 4 Å of each crystal mix, which for a reactive metal can take up most or all of the contact, as that may be only 11 Å thick", "the search is short and can miss the lowest arrangement, and the barriers have no image lowering or band bending", "the k-mesh is shifted to leave out the zone's centre, so states at a band's very edge aren't sampled; a negative barrier means that the Fermi level lies in the band, and its size is rough", "VASP supplied the band edges' small steps from the k-mesh to the true extrema, and the spin–orbit shift", "the search could add or remove outer atoms, so the element that meets the contact needn't be the one that usually ends this face"], "caution": "Some of these results are doubtful; see the notes after them.", "electron_barrier_eV": 0.9, "hole_barrier_eV": 2.23, "hse06_band_gap_eV": 3.14, "interface_energy_J_per_m2": 1.43, "interface_energy_with_no_reservoir_J_per_m2": 1.75, "values_are": "means over the cells", "cells_without_a_result": 0, "barrier_standard_error_eV": 0.27, "barrier_standard_error_is": "from the 0.27 eV by which such a contact's cells usually scatter", "chemical_potentials_against_the_elements_eV": {"Si": -0.36, "C": -0.36, "Nb": 0.03, "Pb": 0.03}, "cells": [{"contact_face": "(210)", "contact_strains_percent": [2.8, -0.4], "area_angstrom2": 65.5, "formula": "C65Nb38Pb11Si72", "electron_barrier_eV": 0.9, "hole_barrier_eV": 2.23, "interface_energy_J_per_m2": 1.43, "rough_electron_barrier_at_the_opposite_face_eV": 0.99, "k_mesh": [6, 2, 1], "largest_force_eV_per_angstrom": 0.112, "relaxation_settled": true, "thickest_mixed_layer_angstrom": 2.2, "contact_atoms": 49, "contact_atoms_over_3.6_angstrom_from_the_semiconductors": 29, "structure_from_the_learned_potential": {"lattice_angstrom": [[4.614, 2.664, 0.0], [-6.152, 10.655, 0.0], [2.118, -1.296, 36.532]], "species": ["Nb", "Nb", "Nb", "Nb", "Nb", "Pb", "Nb", "Pb", "Nb", "Pb", "Nb", "Nb", "Nb", "Nb", "C", "Nb", "Si", "Si", "Si", "Si", "Si", "Si", "Si", "Si", "C", "C", "C", "C", "C", "C", "C", "C", "Si", "Si", "Si", "Si", "Si", "Si", "Si", "Si", "C", "C", "C", "C", "C", "C", "C", "C", "Si", "Si", "Si", "Si", "Si", "Si", "Si", "Si", "C", "C", "C", "C", "C", "C", "C", "C", "Si", "Si", "Si", "Si", "Si", "Si", "Si", "Si", "C", "C", "C", "C", "C", "C", "C", "C", "Si", "Si", "Si", "Si", "Si", "Si", "Si", "Si", "C", "C", "C", "C", "C", "C", "C", "C", "Si", "Si", "Si", "Si", "Si", "Si", "Si", "Si", "C", "C", "C", "C", "C", "C", "C", "C", "Si", "Si", "Si", "Si", "Si", "Si", "Si", "Si", "C", "C", "C", "C", "C", "C", "C", "C", "Si", "Si", "Si", "Si", "Si", "Si", "Si", "Si", "C", "C", "C", "C", "C", "C", "C", "C", "Nb", "Si", "Nb", "Si", "Si", "Si", "Si", "Si", "Si", "Nb", "Si", "Nb", "Nb", "Nb", "Nb", "Pb", "Nb", "Pb", "Nb", "Pb", "Nb", "Nb", "Nb", "Nb", "Nb", "Pb", "Nb", "Nb", "Pb", "Nb", "Nb", "Nb", "Nb", "Pb", "Nb", "Nb", "Pb", "Nb", "Nb", "Nb", "Nb", "Pb"], "cartesian_positions_angstrom": [[-1.627, 12.89, -15.524], [-1.594, 4.168, -15.03], [-1.976, 7.885, -15.038], [0.724, 5.606, -15.006], [0.944, 2.411, -14.949], [-3.358, 10.574, -14.9], [-0.377, 10.634, -14.492], [3.062, 3.924, -13.525], [0.493, 8.484, -13.161], [-1.284, 6.152, -12.901], [-1.747, 11.804, -12.457], [-2.845, 8.869, -12.464], [1.371, 0.914, -12.382], [0.066, 3.577, -12.363], [-0.12, 10.402, -12.303], [1.668, 6.204, -12.221], [-0.043, 10.584, -10.43], [-3.111, 10.656, -10.405], [1.572, 2.683, -10.395], [-1.497, 7.976, -10.394], [-3.096, 5.368, -10.377], [4.579, 2.693, -10.359], [-1.489, 2.652, -10.333], [0.01, 5.328, -10.315], [-3.106, 8.851, -9.847], [-1.549, 11.534, -9.816], [1.525, 0.896, -9.787], [1.56, 6.236, -9.749], [0.032, 3.553, -9.736], [-1.537, 6.222, -9.738], [3.074, 3.559, -9.727], [-0.01, 8.879, -9.708], [-3.079, 8.869, -7.91], [-1.545, 11.543, -7.898], [-4.618, 11.548, -7.884], [1.548, 6.226, -7.858], [-1.536, 6.222, -7.853], [3.075, 3.557, -7.848], [0.013, 3.556, -7.848], [-0.002, 8.88, -7.84], [-4.616, 9.763, -7.289], [-1.554, 9.77, -7.273], [-3.077, 12.427, -7.266], [0.005, 1.776, -7.25], [-3.076, 7.112, -7.251], [-1.53, 4.444, -7.245], [1.542, 4.45, -7.24], [0.005, 7.104, -7.241], [-3.075, 12.428, -5.357], [0.004, 1.776, -5.348], [-1.546, 9.77, -5.36], [-4.614, 9.766, -5.366], [0.002, 7.105, -5.343], [-3.076, 7.11, -5.349], [1.541, 4.444, -5.342], [-1.535, 4.443, -5.344], [-1.537, 11.544, -4.732], [1.54, 0.885, -4.73], [-0.004, 8.884, -4.729], [-3.079, 8.883, -4.727], [1.54, 6.219, -4.719], [-1.539, 6.219, -4.722], [3.078, 3.549, -4.726], [0.002, 3.552, -4.722], [-1.538, 11.543, -2.832], [1.538, 0.888, -2.832], [0.0, 8.879, -2.832], [-3.076, 8.879, -2.832], [1.538, 6.215, -2.832], [-1.538, 6.215, -2.832], [3.076, 3.552, -2.832], [0.0, 3.552, -2.832], [0.0, 10.655, -2.209], [-3.076, 10.655, -2.209], [-3.076, 5.327, -2.209], [-1.538, 7.991, -2.209], [-1.538, 2.664, -2.209], [0.0, 5.327, -2.209], [0.0, 0.0, -2.209], [1.538, 2.664, -2.209], [0.0, 10.655, -0.315], [-3.076, 10.655, -0.315], [-3.076, 5.327, -0.315], [-1.538, 7.991, -0.315], [-1.538, 2.664, -0.315], [0.0, 5.327, -0.315], [0.0, 0.0, -0.315], [1.538, 2.664, -0.315], [-1.538, 11.543, 0.315], [1.538, 0.888, 0.315], [0.0, 8.879, 0.315], [-3.076, 8.879, 0.315], [1.538, 6.215, 0.315], [-1.538, 6.215, 0.315], [3.076, 3.552, 0.315], [0.0, 3.552, 0.315], [-1.538, 11.543, 2.203], [1.538, 0.888, 2.203], [0.0, 8.879, 2.203], [-3.076, 8.879, 2.203], [1.538, 6.215, 2.203], [-1.538, 6.215, 2.203], [3.076, 3.552, 2.203], [0.0, 3.552, 2.203], [-3.076, 12.431, 2.826], [0.0, 1.776, 2.826], [-1.538, 9.767, 2.826], [-4.614, 9.767, 2.826], [0.0, 7.103, 2.826], [-3.076, 7.103, 2.826], [1.538, 4.44, 2.826], [-1.538, 4.44, 2.826], [-3.064, 12.424, 4.703], [0.01, 1.796, 4.712], [-1.542, 9.756, 4.712], [-4.62, 9.763, 4.715], [0.005, 7.102, 4.724], [-3.085, 7.099, 4.712], [1.526, 4.447, 4.713], [-1.538, 4.434, 4.73], [-1.536, 11.518, 5.361], [1.549, 0.898, 5.324], [-0.009, 8.882, 5.37], [-3.089, 8.875, 5.348], [1.542, 6.201, 5.384], [-1.539, 6.217, 5.337], [3.074, 3.564, 5.305], [0.006, 3.56, 5.404], [3.089, 3.555, 7.143], [-1.558, 6.233, 7.201], [1.55, 0.932, 7.192], [-3.083, 8.872, 7.224], [-0.023, 8.88, 7.26], [-1.592, 11.501, 7.253], [1.538, 6.195, 7.284], [0.033, 3.572, 7.325], [-1.538, 13.314, 7.731], [1.53, 7.973, 7.807], [-1.573, 8.01, 7.858], [-3.12, 10.631, 7.898], [-0.031, 5.377, 7.928], [1.595, 2.674, 7.928], [-1.517, 2.645, 7.974], [-4.603, 7.983, 7.967], [-4.79, 9.942, 9.424], [-2.992, 5.443, 9.66], [3.42, 3.215, 9.644], [-1.839, 7.834, 9.735], [-0.432, 5.764, 9.763], [-1.125, 3.047, 9.872], [1.061, 2.026, 9.843], [-4.202, 7.444, 9.961], [-2.47, 11.19, 9.992], [-0.081, 7.62, 11.581], [-5.654, 10.72, 11.603], [-1.664, 4.644, 11.672], [-3.111, 9.456, 11.856], [2.585, 1.844, 12.0], [-0.824, 10.809, 12.096], [1.248, 4.726, 12.096], [-0.514, 2.276, 12.562], [-2.91, 6.776, 13.178], [-5.513, 10.862, 14.039], [-2.578, 11.083, 14.456], [-0.933, 8.554, 14.347], [-0.598, 5.209, 14.426], [1.701, 6.606, 14.404], [2.084, 3.105, 14.45], [-4.244, 8.685, 15.03], [-0.589, 2.414, 15.593], [-3.011, 6.685, 16.21], [-1.605, 9.55, 16.796], [-0.087, 6.954, 16.789], [-2.024, 12.904, 16.816], [-4.359, 11.57, 16.814], [1.407, 4.29, 16.794], [-1.774, 4.538, 17.367], [-4.254, 8.805, 18.02], [-0.6, 2.387, 18.587], [0.824, 5.314, 19.152], [2.322, 2.649, 19.137], [0.474, 8.687, 19.177], [-1.844, 7.378, 19.192], [-2.273, 10.702, 19.214], [-5.523, 10.902, 19.848], [-1.769, 4.497, 20.36]]}, "structure_relaxed_in_r2scan": {"lattice_angstrom": [[4.614, 2.664, 0.0], [-6.152, 10.655, 0.0], [1.995, -1.226, 36.513]], "species": ["Nb", "Nb", "Nb", "Nb", "Nb", "Pb", "Nb", "Pb", "Nb", "Pb", "Nb", "Nb", "Nb", "Nb", "C", "Nb", "Si", "Si", "Si", "Si", "Si", "Si", "Si", "Si", "C", "C", "C", "C", "C", "C", "C", "C", "Si", "Si", "Si", "Si", "Si", "Si", "Si", "Si", "C", "C", "C", "C", "C", "C", "C", "C", "Si", "Si", "Si", "Si", "Si", "Si", "Si", "Si", "C", "C", "C", "C", "C", "C", "C", "C", "Si", "Si", "Si", "Si", "Si", "Si", "Si", "Si", "C", "C", "C", "C", "C", "C", "C", "C", "Si", "Si", "Si", "Si", "Si", "Si", "Si", "Si", "C", "C", "C", "C", "C", "C", "C", "C", "Si", "Si", "Si", "Si", "Si", "Si", "Si", "Si", "C", "C", "C", "C", "C", "C", "C", "C", "Si", "Si", "Si", "Si", "Si", "Si", "Si", "Si", "C", "C", "C", "C", "C", "C", "C", "C", "Si", "Si", "Si", "Si", "Si", "Si", "Si", "Si", "C", "C", "C", "C", "C", "C", "C", "C", "Nb", "Si", "Nb", "Si", "Si", "Si", "Si", "Si", "Si", "Nb", "Si", "Nb", "Nb", "Nb", "Nb", "Pb", "Nb", "Pb", "Nb", "Pb", "Nb", "Nb", "Nb", "Nb", "Nb", "Pb", "Nb", "Nb", "Pb", "Nb", "Nb", "Nb", "Nb", "Pb", "Nb", "Nb", "Pb", "Nb", "Nb", "Nb", "Nb", "Pb"], "cartesian_positions_angstrom": [[-1.563, 12.859, -15.465], [-1.524, 4.126, -15.03], [-1.957, 7.859, -15.053], [0.724, 5.61, -14.976], [0.988, 2.358, -14.919], [-3.322, 10.527, -14.915], [-0.384, 10.544, -14.488], [3.08, 3.956, -13.6], [0.55, 8.422, -13.244], [-1.273, 6.14, -12.926], [-1.744, 11.817, -12.43], [-2.856, 8.833, -12.481], [1.43, 0.912, -12.441], [0.077, 3.584, -12.389], [-0.137, 10.359, -12.319], [1.656, 6.197, -12.204], [-0.047, 10.591, -10.443], [-3.124, 10.671, -10.433], [1.596, 2.688, -10.425], [-1.501, 7.988, -10.396], [-3.102, 5.38, -10.381], [4.579, 2.7, -10.367], [-1.484, 2.631, -10.352], [-0.014, 5.32, -10.33], [-3.111, 8.861, -9.838], [-1.549, 11.537, -9.803], [1.521, 0.905, -9.764], [1.554, 6.231, -9.768], [0.034, 3.543, -9.742], [-1.542, 6.228, -9.727], [3.08, 3.559, -9.703], [-0.015, 8.889, -9.705], [-3.087, 8.873, -7.912], [-1.547, 11.543, -7.898], [-4.621, 11.551, -7.878], [1.542, 6.222, -7.872], [-1.541, 6.225, -7.853], [3.073, 3.557, -7.843], [0.01, 3.553, -7.854], [-0.007, 8.883, -7.846], [-4.62, 9.766, -7.276], [-1.558, 9.77, -7.264], [-3.078, 12.428, -7.252], [0.003, 1.781, -7.237], [-3.082, 7.114, -7.242], [-1.535, 4.442, -7.247], [1.537, 4.45, -7.235], [0.004, 7.106, -7.238], [-3.076, 12.428, -5.354], [0.002, 1.778, -5.346], [-1.55, 9.77, -5.36], [-4.617, 9.766, -5.365], [0.001, 7.105, -5.347], [-3.078, 7.112, -5.35], [1.536, 4.445, -5.344], [-1.539, 4.441, -5.349], [-1.538, 11.544, -4.726], [1.538, 0.886, -4.724], [-0.006, 8.884, -4.725], [-3.081, 8.884, -4.722], [1.538, 6.219, -4.716], [-1.54, 6.218, -4.721], [3.075, 3.552, -4.722], [-0.001, 3.554, -4.717], [-1.538, 11.543, -2.832], [1.538, 0.888, -2.832], [0.0, 8.879, -2.832], [-3.076, 8.879, -2.832], [1.538, 6.215, -2.832], [-1.538, 6.215, -2.832], [3.076, 3.552, -2.832], [0.0, 3.552, -2.832], [0.0, 10.655, -2.209], [-3.076, 10.655, -2.209], [-3.076, 5.327, -2.209], [-1.538, 7.991, -2.209], [-1.538, 2.664, -2.209], [0.0, 5.327, -2.209], [0.0, 0.0, -2.209], [1.538, 2.664, -2.209], [0.0, 10.655, -0.315], [-3.076, 10.655, -0.315], [-3.076, 5.327, -0.315], [-1.538, 7.991, -0.315], [-1.538, 2.664, -0.315], [0.0, 5.327, -0.315], [0.0, 0.0, -0.315], [1.538, 2.664, -0.315], [-1.538, 11.543, 0.315], [1.538, 0.888, 0.315], [0.0, 8.879, 0.315], [-3.076, 8.879, 0.315], [1.538, 6.215, 0.315], [-1.538, 6.215, 0.315], [3.076, 3.552, 0.315], [0.0, 3.552, 0.315], [-1.538, 11.543, 2.203], [1.538, 0.888, 2.203], [0.0, 8.879, 2.203], [-3.076, 8.879, 2.203], [1.538, 6.215, 2.203], [-1.538, 6.215, 2.203], [3.076, 3.552, 2.203], [0.0, 3.552, 2.203], [-3.076, 12.431, 2.826], [0.0, 1.776, 2.826], [-1.538, 9.767, 2.826], [-4.614, 9.767, 2.826], [0.0, 7.103, 2.826], [-3.076, 7.103, 2.826], [1.538, 4.44, 2.826], [-1.538, 4.44, 2.826], [-3.06, 12.428, 4.706], [0.016, 1.797, 4.714], [-1.536, 9.76, 4.716], [-4.611, 9.767, 4.719], [0.009, 7.106, 4.732], [-3.08, 7.106, 4.722], [1.533, 4.451, 4.717], [-1.534, 4.438, 4.738], [-1.529, 11.523, 5.351], [1.555, 0.9, 5.318], [-0.004, 8.887, 5.368], [-3.079, 8.883, 5.354], [1.546, 6.206, 5.385], [-1.534, 6.223, 5.341], [3.081, 3.569, 5.305], [0.011, 3.564, 5.396], [3.114, 3.559, 7.146], [-1.552, 6.238, 7.218], [1.561, 0.938, 7.194], [-3.065, 8.883, 7.244], [-0.012, 8.887, 7.269], [-1.567, 11.516, 7.25], [1.539, 6.207, 7.301], [0.04, 3.577, 7.324], [-1.519, 13.316, 7.725], [1.535, 7.986, 7.814], [-1.558, 8.015, 7.872], [-3.098, 10.662, 7.895], [-0.029, 5.377, 7.938], [1.612, 2.673, 7.89], [-1.501, 2.646, 7.951], [-4.583, 7.994, 7.955], [-4.785, 9.968, 9.441], [-2.997, 5.459, 9.684], [3.43, 3.207, 9.639], [-1.805, 7.852, 9.772], [-0.469, 5.708, 9.79], [-1.081, 3.005, 9.875], [1.09, 2.027, 9.812], [-4.197, 7.457, 9.989], [-2.429, 11.172, 9.947], [-0.062, 7.503, 11.635], [-5.686, 10.685, 11.622], [-1.695, 4.545, 11.668], [-3.1, 9.422, 11.854], [2.561, 1.775, 11.962], [-0.826, 10.748, 12.113], [1.223, 4.656, 12.206], [-0.542, 2.224, 12.646], [-2.911, 6.722, 13.189], [-5.574, 10.811, 14.071], [-2.622, 11.032, 14.462], [-0.927, 8.509, 14.325], [-0.63, 5.184, 14.453], [1.645, 6.548, 14.432], [2.041, 3.014, 14.489], [-4.294, 8.654, 15.018], [-0.636, 2.378, 15.633], [-3.067, 6.696, 16.23], [-1.627, 9.532, 16.807], [-0.132, 6.944, 16.799], [-2.069, 12.856, 16.819], [-4.391, 11.566, 16.816], [1.355, 4.282, 16.785], [-1.819, 4.529, 17.329], [-4.282, 8.825, 18.023], [-0.628, 2.409, 18.613], [0.771, 5.311, 19.149], [2.287, 2.675, 19.13], [0.369, 8.716, 19.157], [-1.89, 7.398, 19.191], [-2.308, 10.756, 19.197], [-5.559, 10.905, 19.824], [-1.844, 4.528, 20.305]]}}], "notes_on_the_results": {"notes": ["in its cell the two crystals have mixed, so the interface isn't abrupt: the barrier there is that of the mixed layer found, and not of the contact's own crystal and face, and the interface energy includes the heat of that reaction, as far as this thin cell and short search let it go", "the search could add or remove atoms at the chemical potentials given, as if from a reservoir, and the interface energy includes what that gained; had the two crystals been their only source, with pure elements left over, the same cells would give 1.75 J/m², or less if those elements reacted in turn"]}, "run_times": ["structure search with the learned potential PET-MAD (186 atoms): 611 s on 16 vCPUs (Intel Xeon).", "r²SCAN relaxation in our DFT code (186 atoms): 397 s on 16 vCPUs (Intel Xeon).", "r²SCAN single point in our DFT code (186 atoms): 752 s on 16 vCPUs (Intel Xeon)."]}